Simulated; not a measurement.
{"formula": "Cs2KMnF6", "space_group": "I4/mmm", "property": "relaxed structure and ground state", "method": {"name": "r²SCAN", "program": "dft", "in_general": "The crystal is relaxed with density functional theory in a plane-wave PAW code, using r²SCAN, a meta-GGA functional, with spin. DFT starts from a learned potential's guess (PET-MAD or PET-OMat) where that lies near the starting structure, and from the starting structure too where the guess goes far. A few collinear magnetic orders are tried wherever a moment survives, and the relaxation keeps the starting symmetry unless such an order lowers it. All this is at 0 K, for perfectly ordered crystals, without zero-point energy, spin–orbit coupling, a Hubbard U or long-range dispersion forces."}, "caution": "Some of these results are doubtful; see the notes after them.", "values": {"volume_Å3_per_atom": 18.44, "density_g_per_cm3": 4.27, "formation_energy_eV_per_atom": -3.042, "cohesive_energy_eV_per_atom": 4.11, "band_gap_eV": 1.2, "least_direct_gap_eV": 1.22, "magnetic_order": "ferromagnetic", "net_spin_moment_μB_per_formula_unit": 4.0, "largest_atomic_spin_moment_μB": 3.26}, "structure": {"cell": {"a": 6.286, "c": 9.334}, "sites": [["Cs", "4d", 0, 0.5, 0.25], ["K", "2a", 0, 0, 0], ["Mn", "2b", 0, 0, 0.5], ["F", "4e", 0, 0, 0.2742], ["F", "8h", 0.2897, 0.2897, 0]], "relaxed_in": "r²SCAN", "starting_structure": "a calculated one from the Materials Project", "before_relaxation": {"space_group": "Fm-3m", "cell": {"a": 9.218}, "sites": [["Cs", "8c", 0.25, 0.25, 0.25], ["K", "4a", 0, 0, 0], ["Mn", "4b", 0.5, 0.5, 0.5], ["F", "24e", 0.2842, 0, 0]]}}, "notes_on_the_results": {"notes": ["Relaxed Cs₂KMnF₆: space group I4/mmm, 10 atoms in the primitive cell, 18.44 Å³ per atom, 4.27 g/cm³", "The crystal began in space group Fm-3m with 10 atoms in the primitive cell, and lost some of that symmetry.", "Neighbours: Cs has 12 F (4 at 3.15 and 8 at 3.24 Å) [distorted CsF₁₂ cuboctahedron]. K has 6 F (2 at 2.56 and 4 at 2.58 Å) [KF₆ octahedron]. Mn has 6 F (4 at 1.87 and 2 at 2.11 Å) [MnF₆ octahedron, uneven bonds]. F1 has 1 Mn at 2.11 Å, 1 K at 2.56 Å and 4 Cs at 3.15 Å. F2 has 1 Mn at 1.87 Å, 1 K at 2.58 Å and 4 Cs at 3.24 Å. The shortest Cs–K distance is 3.91 Å and Cs–Mn 3.91 Å.", "Formation energy: −3.042 eV per atom, from bcc Cs (space group Im-3m), bcc K (space group Im-3m), antiferromagnetic δ-Mn (space group Im-3m, lower in r²SCAN than its usual form) and F₂ molecules.", "Magnetism: undecided, since the lowest states are too close to rank with confidence. One has opposed spins and no net moment, and the results here are for another, which is ferromagnetic, with a net moment of 4.00 μB per formula unit (μ₀M = 0.253 T). The moments within atomic spheres, whose radii are about 0.4 of each atom's shortest bond and so grow with it, are Mn 3.26, F1 0.07 μB.", "This is the lowest state found from seven collinear starts. On the structure to which parallel spins first relaxed, rougher runs with fewer k-points give the states these energies in meV per Mn, by the share of Mn–Mn pairs that are opposed: 2/3 at 6.38 Å, −36; parallel, 0; half at 6.38 Å, +14.8. With each relaxed and with the full k-points, the best other state lies within 0.1 meV per Mn of it. In the list, the states at 0 and +14.8 are metals.", "Parallel spins gain 293 meV per Mn on leaving the crystal's symmetry, under which the electrons share a degenerate level's orbitals equally. That comes from filling some of those orbitals rather than others, together with the distortion, and mostly from the filling if the atoms hardly move.", "The list is from before parallel spins gained 293 meV per Mn, so its differences hold much of that gain, and aren't couplings of the spins.", "Band gap (r²SCAN): 1.20 eV, indirect, from the zone-boundary point k = (0.5, 0, 0.5) to the zone-boundary point k = (0.5, 0.5, 0.5). Both edges belong to the majority spin. The least direct gap within one spin is 1.22 eV, at the zone-boundary point k = (0.5, 0.5, 0.5). Here k is in the reciprocal axes of the conventional cell."]}, "run_times": {"this_calculation": ["The learned potential PET-OMat, first guess at the structure, which DFT may not use (10 atoms): 10 s on 4 vCPUs (Intel Xeon).", "r²SCAN single point, 14 runs (spin-polarised): from 5 s (10 atoms, 4×4×4 k-mesh) to 29 s (10 atoms, 200 k-points) on 4 vCPUs, summing to 2.2 min.", "r²SCAN single point, 2 runs (20 atoms, 100 k-points, spin-polarised): 10 to 13 s each on 16 vCPUs (AMD EPYC).", "r²SCAN relaxation, 3 runs (spin-polarised): from 6 s (10 atoms, 6×6×6 k-mesh, 5 steps) to 24 s (20 atoms, 64 k-points, 9 steps) on 16 vCPUs, summing to 38 s.", "r²SCAN single point with band energies, 2 runs (10 atoms, 200 k-points, spin-polarised): 8 s (bands at 36 k-points) and 12 s (bands at 61 k-points) on 16 vCPUs (AMD EPYC).", "r²SCAN single point with band energies (10 atoms, 200 k-points, bands at 7 k-points, spin-polarised): 14 s on 4 vCPUs (Intel Xeon).", "Together these used 32 vCPU-minutes."]}}